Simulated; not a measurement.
{"material": "amorphous SiO₂/largely crystalline HfO₂ with an oxide layer of 75% Zr and 25% Mg", "family": "dipole layers between amorphous silica and largely crystalline hafnia", "design": {"dopant": "Mg", "codopant": "Zr", "share": 75}, "added_cations_1e14_per_cm2": {"Mg": 1.81, "Zr": 5.44}, "method": "Learned potentials made this structure. NEP89 quenched the two films, and PET-MAD relaxed them, and then, with every mass set to 25 u, melted the middle of the stack at 5000 K, held it at 3200 K for 4.5 ps, cooled it to 1400 K in 9 ps and then to 100 K, and relaxed it. r²SCAN at 500 eV (PAW, Γ point, dipole correction) then relaxed it for up to 12 steps, towards 0.12 eV/Å. Atoms tagged 0 stayed where the potentials put them, and those tagged 2 moved as one body. The undoped stacks' and crystalline oxides' values were calculated beforehand in the DFT code, with the same PAW files. A threshold shift is the vacuum step of a blank, which is the same stack with a layer of HfO₂, less this stack's.", "check_against_measurements": "This method missed its check: for six elements, differences between mean shifts were 0.32 V off, where 0.25 was allowed and predicting no change gives 0.44. That supports a large change's direction, and not its size. The other quantities are unchecked. No measured shift was compared for Zr.", "limits": "There is no silicon channel, gate metal or fixed charge, and the layer was put at the interface by hand. The potentials have no explicit long-range electrostatics. PET-MAD's energies favour large dipoles more than r²SCAN's do, so it probably exaggerates differences between layers. The slab's free faces can set its gap. The melt's height is fixed by an assumed volume for each oxide, which the added thickness mostly repeats.", "note": "This is one small glass. Its step scatters from glass to glass by 0.6 to 1.2 V, depending on the layer, so only the mean of many is a prediction. A state's shares are as the DFT code divides it among the atoms, and another division would give other shares.", "zero_of_the_shifts": "The blank only adds HfO₂ to HfO₂, which should shift nothing, yet its vacuum step lies 0.26 ± 0.05 V from that of the stack with no layer, for an unknown cause. So the zero of these shifts is unsure by about that much, and those from the blank were mostly more negative than the measured ones. This layer's mean shift is negative from the blank and positive from the stack with no layer, so the calculation doesn't show which way it moves a threshold.", "threshold_shift_of_all_cells_V": {"mean": -0.092, "standard_error": 0.061, "cells": 128, "mean_from_the_stack_with_no_layer": 0.173}, "r2SCAN": {"vacuum_step_hafnia_less_silica_eV": -0.96, "slab_gap_eV": 4.241, "highest_filled_state_shares": {"O": 0.93, "Si": 0.0, "Hf": 0.06, "Zr": 0.0, "Mg": 0.01}, "lowest_empty_state_shares": {"O": 0.36, "Si": 0.01, "Hf": 0.16, "Zr": 0.48, "Mg": 0.0}, "threshold_shift_V": -0.468, "largest_force_left_eV_per_angstrom": 0.103, "dopants": {"Mg": {"effective_coordination_number": 4.74, "oxygen_bond_angstrom": 2.072, "share_of_its_oxygens_on_Si": 0.12, "share_of_its_oxygens_on_Hf": 0.75}, "Zr": {"effective_coordination_number": 4.73, "oxygen_bond_angstrom": 2.047, "share_of_its_oxygens_on_Si": 0.22, "share_of_its_oxygens_on_Hf": 0.61}}, "Si_O_Si_bridges": 44, "oxygens_on_one_Si": 8, "O_O_bonds": 0}, "structure_from_the_learned_potentials": {"cell_angstrom": [10.5, 10.5, 29.0], "elements": "O Si Si Si O O O Si O O O Si Si O Si O Si Si Si O Si O O Si O O O Si Si O O O O O Si O O Si O O Si O O O O Si O O Si O O O O Si O Si O O O Si Si O O Si O O O O O O O O O O O O O O O Hf O O O Hf O O O Hf O O Hf O Hf O O O O Hf O O O Hf O O Hf O O Hf Hf Hf O O O Hf O Hf O O O O O Hf Hf Hf Hf O O O Hf Hf O O Hf O O O Hf Hf Hf O Hf O O O Zr O O O Mg O O Zr O O O O Zr O O O O Zr Zr O Mg Zr", "tags": "0011110000011011100100011010011000111010011111001101010011111000110111101221211111121212122121112112222112212112212122121212211112221222112122211111111111111111111111", "positions_angstrom": [[3.377, 3.662, 5.92], [4.443, 4.417, 6.903], [7.251, 6.662, 9.029], [3.023, 0.03, 11.93], [8.13, 9.287, 16.816], [5.45, 7.787, 11.951], [4.053, 10.207, 8.368], [3.452, 9.07, 7.365], [10.32, 10.194, 5.733], [0.429, 7.787, 7.016], [9.6, 4.135, 7.231], [6.873, 8.247, 12.56], [5.109, 0.01, 9.59], [0.727, 4.237, 5.276], [4.543, 6.258, 14.825], [4.267, 10.222, 10.947], [1.374, 8.178, 11.291], [1.226, 7.245, 8.365], [0.24, 4.218, 8.35], [2.782, 7.528, 11.724], [5.361, 7.169, 6.848], [0.87, 9.965, 8.188], [9.397, 2.346, 5.242], [7.952, 9.347, 9.973], [0.901, 1.41, 9.824], [4.699, 8.564, 6.461], [7.872, 2.689, 10.993], [9.644, 3.925, 5.644], [10.428, 0.563, 8.863], [1.718, 9.759, 11.363], [9.125, 10.407, 9.609], [4.219, 6.012, 6.781], [7.773, 5.666, 7.875], [6.551, 6.678, 5.856], [1.492, 2.386, 10.975], [5.167, 3.519, 10.917], [9.985, 3.705, 9.644], [0.819, 9.331, 6.688], [5.961, 1.492, 12.472], [2.749, 7.837, 8.203], [1.814, 3.294, 6.122], [8.298, 7.863, 9.405], [2.496, 1.58, 11.953], [7.218, 8.866, 14.027], [6.791, 4.687, 12.895], [4.153, 6.713, 11.85], [6.019, 4.172, 6.511], [0.948, 5.666, 8.461], [6.233, 2.298, 11.1], [5.786, 1.469, 9.741], [9.992, 1.498, 7.61], [0.198, 7.886, 12.338], [1.41, 1.772, 5.712], [3.965, 4.184, 10.058], [2.364, 9.515, 6.237], [7.235, 5.285, 6.366], [4.206, 5.931, 13.248], [2.451, 3.604, 10.433], [0.803, 7.768, 9.84], [9.337, 3.43, 11.102], [7.673, 5.546, 11.87], [4.112, 3.984, 8.428], [5.928, 7.349, 8.376], [10.37, 1.303, 6.028], [7.023, 5.799, 10.389], [0.146, 2.771, 11.848], [1.483, 3.366, 7.72], [7.795, 9.312, 11.632], [6.462, 9.628, 9.442], [9.133, 4.885, 11.751], [4.1, 5.746, 10.54], [8.346, 4.826, 5.249], [3.617, 9.671, 18.427], [3.381, 5.331, 21.94], [10.38, 0.08, 21.937], [8.513, 1.405, 20.084], [6.88, 7.858, 21.75], [3.506, 4.416, 18.068], [8.885, 3.551, 14.523], [3.083, 8.19, 19.662], [5.235, 6.96, 20.084], [1.698, 1.564, 20.033], [3.507, 2.08, 14.801], [10.381, 3.857, 23.326], [1.708, 6.608, 20.155], [8.629, 2.564, 23.697], [8.601, 3.91, 19.872], [1.63, 1.194, 22.22], [8.891, 9.098, 19.487], [5.13, 7.816, 23.706], [3.381, 3.856, 23.323], [1.439, 9.301, 20.013], [5.132, 1.193, 22.22], [6.218, 2.619, 15.166], [9.671, 3.576, 17.665], [1.955, 10.235, 16.357], [3.379, 2.605, 21.737], [7.737, 7.592, 15.89], [5.03, 1.54, 19.961], [1.634, 5.004, 23.757], [3.38, 0.078, 21.934], [8.63, 6.449, 22.237], [1.63, 2.563, 23.691], [9.485, 7.711, 15.011], [1.79, 5.776, 18.164], [8.631, 10.26, 23.754], [10.381, 5.333, 21.944], [7.062, 8.041, 19.672], [10.379, 9.113, 23.332], [9.504, 8.878, 13.501], [3.385, 10.331, 13.503], [5.13, 2.562, 23.692], [10.373, 2.609, 21.739], [8.518, 5.28, 18.382], [5.131, 5.002, 23.756], [0.018, 7.891, 19.581], [10.371, 7.86, 21.751], [8.628, 7.817, 23.712], [6.696, 4.274, 18.063], [6.879, 2.606, 21.738], [6.914, 1.573, 18.002], [8.63, 1.196, 22.222], [6.818, 2.837, 19.627], [5.133, 6.445, 22.234], [6.882, 3.856, 23.325], [6.957, 6.87, 17.976], [1.494, 7.921, 18.007], [4.394, 4.79, 15.56], [5.092, 0.504, 17.986], [3.38, 9.112, 23.329], [6.882, 5.332, 21.942], [1.632, 10.259, 23.751], [10.316, 2.601, 19.51], [5.129, 10.258, 23.752], [1.628, 7.817, 23.704], [8.632, 5.004, 23.758], [5.171, 5.539, 18.577], [3.281, 2.927, 19.611], [6.881, 9.111, 23.332], [1.402, 3.978, 19.287], [1.631, 6.446, 22.234], [6.881, 0.078, 21.937], [3.378, 7.856, 21.749], [8.591, 6.634, 20.093], [3.027, 3.431, 16.226], [8.446, 5.514, 16.207], [6.36, 9.703, 18.937], [1.555, 4.975, 16.289], [1.678, 0.174, 18.425], [5.072, 4.119, 20.006], [6.205, 6.427, 15.026], [10.217, 4.019, 15.85], [10.281, 6.238, 18.248], [5.244, 0.057, 16.063], [3.629, 6.869, 18.125], [7.928, 7.004, 12.539], [5.215, 1.135, 14.385], [10.296, 0.969, 18.214], [0.087, 10.404, 13.972], [3.747, 7.492, 15.365], [3.461, 1.939, 17.772], [8.421, 0.164, 18.243], [7.086, 4.332, 14.851], [1.134, 2.531, 15.588], [2.938, 8.54, 16.701], [1.754, 0.706, 14.758]]}, "structure_after_r2SCAN": {"cell_angstrom": [10.5, 10.5, 29.0], "elements": "O Si Si Si O O O Si O O O Si Si O Si O Si Si Si O Si O O Si O O O Si Si O O O O O Si O O Si O O Si O O O O Si O O Si O O O O Si O Si O O O Si Si O O Si O O O O O O O O O O O O O O O Hf O O O Hf O O O Hf O O Hf O Hf O O O O Hf O O O Hf O O Hf O O Hf Hf Hf O O O Hf O Hf O O O O O Hf Hf Hf Hf O O O Hf Hf O O Hf O O O Hf Hf Hf O Hf O O O Zr O O O Mg O O Zr O O O O Zr O O O O Zr Zr O Mg Zr", "tags": "0011110000011011100100011010011000111010011111001101010011111000110111101221211111121212122121112112222112212112212122121212211112221222112122211111111111111111111111", "positions_angstrom": [[3.377, 3.662, 5.92], [4.443, 4.417, 6.903], [7.241, 6.657, 9.021], [2.964, 0.054, 11.854], [7.822, 9.452, 16.598], [5.287, 7.806, 11.873], [4.053, 10.207, 8.368], [3.452, 9.07, 7.365], [10.32, 10.194, 5.733], [0.429, 7.787, 7.016], [9.6, 4.135, 7.231], [6.703, 8.27, 12.485], [5.104, 0.043, 9.568], [0.727, 4.237, 5.276], [4.359, 6.365, 14.717], [4.253, 10.268, 10.924], [1.256, 8.214, 11.252], [1.226, 7.245, 8.365], [0.24, 4.218, 8.35], [2.606, 7.479, 11.718], [5.361, 7.169, 6.848], [0.87, 9.965, 8.188], [9.397, 2.346, 5.242], [7.928, 9.35, 9.92], [0.852, 1.453, 9.816], [4.699, 8.564, 6.461], [7.82, 2.738, 10.951], [9.644, 3.925, 5.644], [10.428, 0.563, 8.863], [1.693, 9.77, 11.243], [9.126, 10.396, 9.607], [4.219, 6.012, 6.781], [7.773, 5.666, 7.875], [6.551, 6.678, 5.856], [1.424, 2.442, 10.956], [5.08, 3.52, 10.914], [9.958, 3.768, 9.654], [0.819, 9.331, 6.688], [5.939, 1.493, 12.422], [2.749, 7.837, 8.203], [1.814, 3.294, 6.122], [8.282, 7.862, 9.384], [2.423, 1.601, 11.901], [7.005, 8.971, 13.915], [6.628, 4.701, 12.839], [4.006, 6.716, 11.794], [6.019, 4.172, 6.511], [0.948, 5.666, 8.461], [6.189, 2.331, 11.075], [5.768, 1.506, 9.704], [9.992, 1.498, 7.61], [0.029, 8.025, 12.254], [1.41, 1.772, 5.712], [3.907, 4.2, 10.038], [2.364, 9.515, 6.237], [7.235, 5.285, 6.366], [4.05, 5.898, 13.17], [2.386, 3.645, 10.406], [0.724, 7.777, 9.8], [9.276, 3.486, 11.098], [7.551, 5.557, 11.866], [4.112, 3.984, 8.428], [5.928, 7.349, 8.376], [10.37, 1.303, 6.028], [6.96, 5.802, 10.364], [0.088, 2.824, 11.843], [1.483, 3.366, 7.72], [7.694, 9.304, 11.569], [6.454, 9.665, 9.373], [9.032, 4.927, 11.771], [4.012, 5.769, 10.477], [8.346, 4.826, 5.249], [3.312, 9.802, 18.236], [3.072, 5.454, 21.705], [10.071, 0.203, 21.702], [8.209, 1.528, 19.855], [6.571, 7.981, 21.515], [3.167, 4.541, 17.901], [8.584, 3.546, 14.437], [2.778, 8.299, 19.433], [4.943, 7.054, 19.825], [1.404, 1.674, 19.793], [3.292, 2.214, 14.613], [10.072, 3.98, 23.091], [1.405, 6.725, 19.921], [8.32, 2.686, 23.462], [8.304, 4.032, 19.652], [1.321, 1.316, 21.984], [8.587, 9.208, 19.244], [4.821, 7.938, 23.47], [3.072, 3.978, 23.087], [1.136, 9.413, 19.803], [4.823, 1.315, 21.985], [5.937, 2.695, 15.118], [9.42, 3.693, 17.47], [1.697, 10.355, 16.142], [3.07, 2.727, 21.501], [7.527, 7.723, 15.723], [4.725, 1.662, 19.748], [1.325, 5.126, 23.521], [3.071, 0.2, 21.699], [8.321, 6.572, 22.002], [1.321, 2.686, 23.455], [9.303, 7.888, 14.893], [1.482, 5.905, 17.943], [8.322, 10.383, 23.518], [10.072, 5.456, 21.709], [6.762, 8.153, 19.442], [10.07, 9.235, 23.097], [9.303, 9.029, 13.37], [3.262, 10.363, 13.429], [4.822, 2.685, 23.457], [10.064, 2.731, 21.504], [8.247, 5.404, 18.182], [4.822, 5.125, 23.52], [-0.283, 8.024, 19.36], [10.062, 7.982, 21.516], [8.319, 7.94, 23.477], [6.432, 4.404, 17.801], [6.57, 2.729, 21.502], [6.603, 1.707, 17.79], [8.321, 1.319, 21.987], [6.524, 2.971, 19.397], [4.824, 6.567, 21.998], [6.573, 3.978, 23.09], [6.702, 7.005, 17.732], [1.207, 8.063, 17.786], [4.235, 4.958, 15.571], [4.792, 0.618, 17.818], [3.072, 9.234, 23.094], [6.574, 5.454, 21.707], [1.323, 10.381, 23.516], [10.026, 2.711, 19.291], [4.82, 10.381, 23.516], [1.319, 7.939, 23.469], [8.323, 5.127, 23.522], [4.866, 5.646, 18.299], [2.972, 3.052, 19.4], [6.572, 9.233, 23.096], [1.089, 4.096, 19.09], [1.322, 6.568, 21.999], [6.572, 0.201, 21.702], [3.069, 7.979, 21.513], [8.29, 6.749, 19.866], [2.786, 3.547, 16.045], [8.242, 5.617, 16.005], [6.07, 9.831, 18.745], [1.311, 5.098, 16.059], [1.359, 0.264, 18.211], [4.796, 4.241, 19.743], [6.007, 6.548, 14.868], [9.972, 4.122, 15.66], [9.988, 6.386, 18.009], [4.959, 0.107, 15.91], [3.324, 6.992, 17.878], [7.753, 7.026, 12.532], [5.01, 1.203, 14.276], [9.997, 1.082, 17.992], [-0.114, 10.574, 13.744], [3.54, 7.624, 15.147], [3.197, 2.076, 17.549], [8.114, 0.301, 18.038], [6.827, 4.398, 14.823], [0.91, 2.644, 15.416], [2.683, 8.652, 16.488], [1.55, 0.849, 14.562]]}, "run_times": ["melt and quench of 2 cells with the learned potential PET-MAD, 64 runs (166 atoms): 2,265 to 5,915 s each on 4 vCPUs (AMD EPYC, Intel Xeon).", "r²SCAN relaxation, 128 runs (166 atoms): 116 to 1,186 s each on 16 vCPUs (AMD EPYC, Intel Xeon).", "HSE06 single point, 4 runs (166 atoms): 663 to 795 s each on 16 vCPUs (AMD EPYC, Intel Xeon)."]}